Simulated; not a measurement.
{"material": "perovskite SrTiO₃ with 6 Nd for Sr and 6 Al for Ti in 8 formula units, with its cations in a quasi-random order, stress-free", "wanted": "its permittivity, soft modes and gap, as a capacitor's dielectric", "series": ["perovskite SrTiO₃ with 6 M for Sr and 6 Al for Ti in 8 formula units, with its cations in a quasi-random order, stress-free: M changes", "perovskite SrTiO₃ with n times 1 Nd for Sr and 1 Al for Ti, with its cations in a quasi-random order, stress-free: the share changes", "perovskite ATiO₃ with 6 Nd for A and 6 Al for Ti in 8 formula units, with its cations in a quasi-random order, stress-free: A changes"], "method": "Plane-wave PAW DFT in VASP 6.6.1 (a patched build, r10), at 0 K and without spin, in a neutral periodic cell, Sr₂Nd₆Ti₂Al₆O₂₄. It has a cutoff of 600 eV, mostly the GW potentials, a correction for Pulay stress, and 8 k-points, moved a quarter of a step off Γ. The 4f shell of Nd is held in the core. Its cations' order is the one in that cell whose pair correlations are nearest to a random alloy's. The learned potential PET-MAD searched for distortions from 34 shaken starts, and PBEsol relaxed its lowest 3 minima and went on from the lowest. As the cell repeats, its remaining Sr and Ti atoms form endless rows of sites under 4 Å apart. Each functional relaxed the atoms and the lattice itself, and went on downhill wherever a vibration at Γ was unstable, alone or with a strain, whose stiffness was taken from the learned potential. So only distortions with this cell's period were tried. Force constants are by central differences: along all 117 directions in PBEsol, and along the soft and polar ones (12 in r²SCAN+rVV10 and 12 in the LDA) in the others, with PBEsol's between the rest. Optical permittivities and Born charges are by perturbation theory, which VASP doesn't have for meta-GGAs. So each permittivity that is labelled r²SCAN+rVV10 has that functional's structure and forces, but PBEsol's optical part and Born charges on that structure. For fields of 1 MV/cm, the atoms are relaxed at fixed strain under the field's forces on their zero-field Born charges, with the symmetry that the field leaves. Gaps are on a finer mesh through Γ. A hybrid's is for the r²SCAN+rVV10 structure, as PBEsol's gap there plus the hybrid's change from it on a coarse mesh. The dielectric-dependent hybrid is PBE0 with its share of exact exchange set to 1 over PBEsol's mean optical permittivity there.", "definitions": "Permittivities are relative and at fixed strain, for one domain with classical ions at 0 K, and have no part from moving walls, hopping defects or carriers. a, b and c are the conventional axes of the ideal perovskite structure, as this cell deforms them. Where it shears them, values along a, b and c are along the three perpendicular directions that lie nearest to them. A mean is a third of the trace. A numerical range is for every force constant being 0.1 eV/Å² stiffer or softer, and a permittivity is given as over a value where a direction that carries a dipole is too flat to resolve. The permittivity between two fields is the change in electric displacement over the change in field, each applied to the relaxed cell. An axis's soft mode is the lowest transverse vibration that gives at least a tenth of the ions' permittivity along it, or else the one that gives most. Where several give about a tenth, a slight change in the forces can change which that is. A negative frequency is an imaginary one. A polar distortion is one that allows a polarisation which the ions on their ideal sites wouldn't, and may be only a dopant's off-centring. Shifts are from the nearest ideal sites, less the anions' mean shift. Their polarisation has no part from the electrons, and includes that of the atoms that move around a dopant or vacancy, which isn't ferroelectricity. Space groups hold within 0.012 Å, and coordinations are Hoppe's effective ones. A cell's framework is the bonds of the cations on Ti's sites, up to 1.3 times each one's mean length. The cell counts as its phase while it keeps most of the ideal framework's bonds, gains few others, and keeps roughly its shape, so it may be tilted, distorted, or rebuilt around a dopant.", "known_errors": ["Against measurements, where the first method is judged by marks that were set beforehand. In these checks alone, a cell with any polar distortion counts as having a 1/ε of 0, since none of the measured crystals is ferroelectric.", "1/ε of zirconates, hafnates, scandates and like perovskites at room temperature, in r²SCAN+rVV10, PBEsol and the LDA: 22 values are off by a mean 10%, 13% and 11%, or with signs −2.5%, −8% and −2.3% (mark 20%). That passes.", "1/ε between undoped oxides or their axes, in r²SCAN+rVV10, PBEsol and the LDA: 20 changes are off by 23%, 24% and 26% of their mean size (mark 50%); the sign is right in 20, 20 and 20 of 20 (mark 80%). That passes. Scored again afterwards, with each polar cell's own permittivity: 20 changes are off by 24%, 26% and 26% of their mean size; the sign is right in 20, 19 and 20 of 20.", "1/ε with doping or alloying, in rutile, perovskites and MgO, where Al in rutile has only a sign, in r²SCAN+rVV10, PBEsol and the LDA: 7 changes are off by 132%, 122% and 136% of their mean size (mark 50%); the sign is right in 8, 5 and 7 of 10 (mark 80%). That misses. Scored again afterwards, with each polar cell's own permittivity: 7 changes are off by 62%, 72% and 63% of their mean size; the sign is right in 8, 6 and 7 of 10.", "The permittivity in a field has no check against measurements for such oxides.", "Undoped oxides' soft modes at room temperature, in r²SCAN+rVV10, PBEsol and the LDA: 11 values are off by a mean 17%, 27% and 15%, or with signs −14%, −27% and −9% (mark 15%). That misses.", "Undoped oxides' lattice constants at room temperature, in r²SCAN+rVV10, PBEsol and the LDA: 12 values are off by a mean 0.2%, 0.3% and 1.2%, or with signs −0.2%, −0.3% and −1.2% (mark 0.5%). That passes.", "Undoped oxides' optical permittivity, which for the first method is PBEsol's on its structure, in r²SCAN+rVV10, PBEsol and the LDA: 7 values are off by a mean 15%, 16% and 15%, or with signs 15%, 16% and 15% (mark 10%). That misses.", "Undoped oxides' gaps, mostly optical ones, in HSE06, the dielectric-dependent hybrid, r²SCAN+rVV10, PBEsol and the LDA: 18 values are off by a mean 8%, 6%, 29%, 42% and 40%, or with signs −2.6%, 3.0%, −29%, −42% and −40% (mark 10%); 11 changes are off by 38%, 20%, 38%, 48% and 43% of their mean size (mark 50%); the sign is right in 10, 11, 10, 9 and 10 of 11 (mark 80%). That passes.", "Undoped SrTiO₃ is slightly ferroelectric here in r²SCAN+rVV10 and PBEsol, but not in the LDA, so a change that undoes this can raise its permittivity. The real crystal isn't polar even when cold, because of its ions' quantum motion, which is left out here.", "A ferroelectric cell's permittivity is that of one frozen domain. So a dopant or strain that makes it more polar can lower it here, and yet raise it at room temperature, by bringing the Curie point nearer. No such permittivity has a check against measurements.", "A finer k-mesh moved a soft mode's force constant by up to 0.1 eV/Å² in rutile, anatase and SrTiO₃, which is about 3% of a permittivity of 100, and 30% of one of 1,000. Equivalent axes can differ by as much. Four cases were repeated whole on finer meshes, which moved their gaps by under 1%.", "In the first 63 repeats in Quantum ESPRESSO, with other potentials, PBEsol's 1/ε differed by a median 3%. Soft crystals differed more: KTaO₃'s permittivity was about 330 here and 2,500 there, and BaO's 109 and 75.", "A doped cell is one arrangement, and not an average over them. So the arrangement, and the cell's shape, can decide the sign of a change, and of a trend with the share.", "The learned potential slightly favours polar forms. Of the first 135 cells that were searched again from another seed, two ended lower, by 1 and 4 meV per formula unit. "], "static_permittivity_along_a_b_c": {"r²SCAN+rVV10": [26.9, 31.2, 26.9], "PBEsol": [31.2, 33.1, 31.2], "LDA": [26.8, 29.9, 26.8]}, "mean_static_permittivity": {"r²SCAN+rVV10": 28.3, "PBEsol": 31.8, "LDA": 27.8}, "principal_static_permittivities": {"r²SCAN+rVV10": [21.2, 31.2, 32.6], "PBEsol": [21.3, 33.1, 41.1], "LDA": [20.3, 29.9, 33.4]}, "optical_permittivity_along_a_b_c": {"PBEsol on the r²SCAN+rVV10 structure": [4.92, 4.93, 4.92], "PBEsol": [4.9, 4.9, 4.9], "LDA": [4.88, 4.89, 4.88]}, "along b (the most polarisable axis in PBEsol)": {"static_permittivity's_numerical_range": {"r²SCAN+rVV10": [30.7, 31.6], "PBEsol": [32.6, 33.6], "LDA": [29.5, 30.3]}, "permittivity_between_fields_of_±1_MV_per_cm": {"r²SCAN+rVV10": 31.2, "PBEsol": 33.0, "LDA": 29.8}, "polarisation_gained_in_each_field_uC_per_cm2": {"r²SCAN+rVV10": [2.67, 2.67], "PBEsol": [2.83, 2.83], "LDA": [2.55, 2.55]}, "energy_stored_in_each_field_J_per_cm3": {"r²SCAN+rVV10": [1.33, 1.33], "PBEsol": [1.41, 1.41], "LDA": [1.27, 1.27]}}, "soft_mode_along_a_b_c_per_cm": {"r²SCAN+rVV10": [160, 175, 160], "PBEsol": [21, 170, 21], "LDA": [158, 177, 158]}, "its_share_of_the_ions'_permittivity": {"r²SCAN+rVV10": [0.23, 0.31, 0.23], "PBEsol": [0.13, 0.2, 0.13], "LDA": [0.2, 0.2, 0.2]}, "the_cell's_lowest_and_highest_optical_vibration_per_cm": {"PBEsol": [21, 803]}, "gap_eV": {"r²SCAN+rVV10": 3.24, "PBEsol": 2.92, "LDA": 2.93, "HSE06": 4.46, "dielectric-dependent hybrid": 4.78}, "dielectric-dependent_hybrid's_share_of_exact_exchange": 0.203, "space_group": {"r²SCAN+rVV10": "Amm2, barely polar", "PBEsol": "Amm2, barely polar", "LDA": "Amm2, barely polar"}, "a_b_c_A": {"r²SCAN+rVV10": [3.791, 3.773, 3.791], "PBEsol": [3.791, 3.77, 3.791], "LDA": [3.759, 3.738, 3.759]}, "angles_deg": {"r²SCAN+rVV10": [90.0, 90.4, 90.0], "PBEsol": [90.0, 90.5, 90.0], "LDA": [90.0, 90.5, 90.0]}, "volume_per_formula_unit_A3": {"r²SCAN+rVV10": 54.22, "PBEsol": 54.18, "LDA": 52.83}, "mean_polar_shift_of_Ti_along_a_b_c_A": {"r²SCAN+rVV10": [0.017, 0.0, -0.017], "PBEsol": [0.016, 0.0, -0.016], "LDA": [0.016, 0.0, -0.016]}, "polarisation_of_the_ions'_shifts_by_formal_charges_uC_per_cm2": {"r²SCAN+rVV10": 0.9, "PBEsol": 0.9, "LDA": 0.9}, "mean_angle_at_the_anions_that_join_octahedra_deg": {"r²SCAN+rVV10": 165.3, "PBEsol": 163.8, "LDA": 164.3}, "what_explains_them_in_r²SCAN+rVV10": {"by_element": {"Sr": {"mean_bond_A": 2.666, "shortest_bond_A": 2.455, "coordination": 10.5, "largest_shift_A": 0.11, "mean_PBEsol_born_charge_along_a_b_c_e": [2.85, 2.49, 2.85]}, "Nd": {"mean_bond_A": 2.58, "shortest_bond_A": 2.389, "coordination": 10.1, "largest_shift_A": 0.14, "mean_PBEsol_born_charge_along_a_b_c_e": [4.2, 4.11, 4.2]}, "Al": {"mean_bond_A": 1.902, "shortest_bond_A": 1.89, "coordination": 6.0, "largest_shift_A": 0.02, "mean_PBEsol_born_charge_along_a_b_c_e": [3.22, 2.94, 3.22]}, "Ti": {"mean_bond_A": 1.931, "shortest_bond_A": 1.913, "coordination": 6.0, "largest_shift_A": 0.02, "mean_PBEsol_born_charge_along_a_b_c_e": [5.22, 6.8, 5.22]}, "O": {"largest_shift_A": 0.41, "mean_PBEsol_born_charge_along_a_b_c_e": [-2.53, -2.54, -2.53]}}, "framework's_bonds": {"ideal": 48, "lost": 0, "new": 0}, "valence_edge": {"over_the_mean_potential_at_the_oxygen_cores_eV": 121.99, "elements'_shares": {"O": 0.95}}, "conduction_edge": {"over_the_mean_potential_at_the_oxygen_cores_eV": 125.23, "elements'_shares": {"Ti": 0.83, "O": 0.14}}}, "changes": {"from": "perovskite SrTiO₃, stress-free", "1000 over the mean static permittivity": {"r²SCAN+rVV10": 33.8, "PBEsol": 28.3, "LDA": 34.4, "methods_agree_on_the_sign": "yes"}, "the permittivity between fields of ±1 MV/cm along the most polarisable axis": {"r²SCAN+rVV10": -207.8, "PBEsol": -234.0, "LDA": -165.2, "methods_agree_on_the_sign": "yes"}, "the gap, in eV": {"r²SCAN+rVV10": 0.86, "PBEsol": 0.8, "LDA": 0.95, "HSE06": 0.97, "dielectric-dependent hybrid": 1.36, "methods_agree_on_the_sign": "yes"}}, "r²SCAN+rVV10_structure": {"cell_A": [[7.582, 0.0, -0.025], [0.0, 7.546, 0.0], [-0.025, 0.0, 7.582]], "fractional_positions": {"Sr": "0.0102 0.0000 0.9898; 0.0063 0.5000 0.9937", "Nd": "0.0055 0.0000 0.5069; 0.0091 0.5000 0.5116; 0.4931 0.0000 0.9945; 0.4945 0.0000 0.5055; 0.4884 0.5000 0.9909; 0.4874 0.5000 0.5126", "Al": "0.2503 0.2496 0.2498; 0.2486 0.2499 0.7514; 0.2503 0.7504 0.2498; 0.2486 0.7501 0.7514; 0.7502 0.2496 0.7497; 0.7502 0.7504 0.7497", "Ti": "0.7524 0.2500 0.2476; 0.7524 0.7500 0.2476", "O": "0.2603 0.2334 0.0002; 0.0027 0.2840 0.2592; 0.2192 0.0000 0.2768; 0.2527 0.2705 0.5005; 0.9998 0.2334 0.7397; 0.2702 0.0000 0.7298; 0.2603 0.7666 0.0002; 0.0027 0.7160 0.2592; 0.2909 0.5000 0.2358; 0.2527 0.7295 0.5005; 0.9998 0.7666 0.7397; 0.2384 0.5000 0.7616; 0.7408 0.2840 0.9973; 0.4977 0.2106 0.2521; 0.7820 0.0000 0.2180; 0.7479 0.2106 0.5023; 0.4995 0.2705 0.7473; 0.7232 0.0000 0.7808; 0.7408 0.7160 0.9973; 0.4977 0.7894 0.2521; 0.7116 0.5000 0.2884; 0.7479 0.7894 0.5023; 0.4995 0.7295 0.7473; 0.7642 0.5000 0.7091"}}, "run_times": ["a search with the learned potential PET-MAD, 3 runs (20 to 40 atoms): 71 to 306 s each on 16 vCPUs (AMD EPYC).", "PBEsol relaxation in VASP, 4 runs (40 atoms): 374 to 931 s each on 32 vCPUs (AMD EPYC, Intel Xeon).", "PBEsol forces on displaced atoms in VASP, 4 runs (40 atoms): 756 to 1,303 s each on 32 vCPUs (AMD EPYC, Intel Xeon).", "r²SCAN+rVV10 relaxation in VASP (40 atoms): 1,303 s on 32 vCPUs (AMD EPYC).", "PBEsol permittivity and Born charges by perturbation theory in VASP, 2 runs (40 atoms): 929 to 1,396 s each on 32 vCPUs (AMD EPYC).", "r²SCAN+rVV10 forces on displaced atoms in VASP, 4 runs (40 atoms): 663 to 1,031 s each on 32 vCPUs (AMD EPYC).", "r²SCAN+rVV10 relaxation under constant forces in VASP (40 atoms): 856 s on 32 vCPUs (AMD EPYC).", "r²SCAN+rVV10 levels on a fine mesh in VASP (40 atoms): 479 s on 32 vCPUs (AMD EPYC).", "PBEsol relaxation under constant forces in VASP (40 atoms): 172 s on 32 vCPUs (AMD EPYC).", "PBEsol levels on a fine mesh in VASP, 2 runs (40 atoms): 390 to 465 s each on 32 vCPUs (AMD EPYC).", "LDA relaxation in VASP (40 atoms): 301 s on 32 vCPUs (AMD EPYC).", "LDA forces on displaced atoms in VASP, 2 runs (40 atoms): 166 to 801 s each on 32 vCPUs (AMD EPYC).", "LDA permittivity and Born charges by perturbation theory in VASP (40 atoms): 1,555 s on 32 vCPUs (AMD EPYC).", "LDA relaxation under constant forces in VASP (40 atoms): 127 s on 32 vCPUs (Intel Xeon).", "LDA levels on a fine mesh in VASP (40 atoms): 353 s on 32 vCPUs (AMD EPYC).", "HSE06 single point in VASP, 3 runs (20 to 40 atoms): 289 to 509 s each on 32 vCPUs (AMD EPYC, Intel Xeon).", "dielectric-dependent hybrid single point in VASP (40 atoms): 939 s on 32 vCPUs (AMD EPYC).", "PBEsol relaxation in VASP, 4 runs (20 atoms): 75 to 316 s each on 16 vCPUs (AMD EPYC).", "PBEsol forces on displaced atoms in VASP, 4 runs (20 atoms): 328 to 1,289 s each on 16 vCPUs (AMD EPYC).", "r²SCAN+rVV10 relaxation in VASP, 5 runs (20 atoms): 293 to 1,280 s each on 16 vCPUs (AMD EPYC).", "PBEsol permittivity and Born charges by perturbation theory in VASP, 2 runs (20 atoms): 369 to 1,308 s each on 16 vCPUs (AMD EPYC).", "r²SCAN+rVV10 forces on displaced atoms in VASP, 9 runs (20 atoms): 351 to 840 s each on 16 vCPUs (AMD EPYC).", "LDA relaxation in VASP, 3 runs (20 atoms): 202 to 856 s each on 16 vCPUs (AMD EPYC).", "LDA forces on displaced atoms in VASP, 5 runs (20 atoms): 135 to 369 s each on 16 vCPUs (AMD EPYC, Intel Xeon).", "PBEsol levels on a fine mesh in VASP, 2 runs (20 atoms): 79 to 176 s each on 16 vCPUs (AMD EPYC)."]}